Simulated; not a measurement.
{"case": "Ge in place of Ga at the interface of Al(001) on GaAs(001), ending in As", "method": "The results below are calculated by density functional theory, and not measured. Each follows the name of its functional. The learned potential PET-MAD relaxed 54 starting structures. From its lowest and displacements of the best, r²SCAN in our DFT code (PAW, 500 eV, Gaussian smearing of 0.1 eV) relaxed 12 to 0.02 eV/Å on a shifted 3×3 k-mesh, and gave the listed sites' values on 5×5. The slab has a dipole correction. Its two ends are held, at the distance that PET-MAD's relaxation or else the clean cell gave, unless r²SCAN's stress across it was over 0.3 GPa and so reset that. HSE06, also in our DFT code, ran on the whole cell at r²SCAN's structures. Its value is its difference from r²SCAN on 3×3, added to r²SCAN's. Taking that on 2×2 instead moves the energies and shifts that are given by up to 0.04 eV. For 3 of HSE06's sites our DFT code warned that a state with a gap or unpaired electrons might lie lower, which wasn't pursued. Band edges are the bulk crystal's in the same functional, placed in the cell by the potential at its atoms. For the lower density, only each region's lowest site, and any undistorted rival of a distorted one, were relaxed again by r²SCAN in a wider cell, with spin where they had it and values on 3×3. The meshes leave a change of under about 0.03 eV between the densities unresolved. A site has spin only where a moment is given. Nothing has spin–orbit coupling.", "check_against_measurements": "Too few measurements were found to check this method on compounds: r²SCAN missed 5 measured shifts of the barrier, all but one by hydrogen at an unknown density, by 0.06 eV (root mean square), against 0.14 eV for guessing no change. At contacts on Si and Ge the same method failed its checks of both segregation energies and shifts. No measurement tested a segregation or partition energy at a contact on a compound, which site is lowest, the barriers themselves, or any value in HSE06 or at the lower density.", "numerical_checks": "In 24 cases at contacts, r²SCAN single points in VASP came within 0.08 eV of our DFT code's for one segregation energy each and any shift, and a finer k-mesh moved those by up to 0.04 eV. A longer search found no lower site for that energy but for a form of Se in Si that only a dense sheet can take. A slab thinner by a fifth moved four dopants' energies at one contact by up to 0.07 eV from the semiconductor's interior and 0.13 eV from the metal's.", "limits": "This is one ordered interface at 0 K, with one dopant atom in each cell. It has no steps, dislocations, vacancies, clusters or second phases, which can dominate a real sample, and nothing tests whether so much of the dopant would dissolve.", "interface": "Calculated figures here are r²SCAN's, unless another method is named. Al (fcc, space group Fm-3m, with a = 3.99 Å before straining) is laid with its (001) face on GaAs(001), and its [1 0 0] direction along the semiconductor's [1 1 0]. The semiconductor has r²SCAN's own lattice, and the contact is strained to fit it, by +0.4% both along that direction and across it. This orientation was picked because it fits a small cell, and needn't be the one in which a real film grows. The GaAs ends in a plane of 4 As. The next plane has 4 Al, and the one over it 8 Al. The bonds from the semiconductor to the contact, up to 1.2 times the sum of the covalent radii, are 8 As–Al of 2.50 Å. The slab has 29 Å of the semiconductor under 16 Å of the contact. The contact's far face is held on the strained crystal's sites, and is bare. Hydrogen closes 6 of the 8 bonds of the semiconductor's far face, and lone pairs fill the rest. The learned potential PET-MAD searched over where the contact begins and how the two lie, with single atoms of Al added or removed, and r²SCAN relaxed 10 of its lowest structures. The lowest of those was taken. Short anneals with that potential then found no lower arrangement of the same atoms. The search may have missed a lower structure, and kept only abrupt ones, so any mixing or further reaction of the two crystals is left out. The structure wasn't compared with a measured one.", "definitions": "The segregation energy is that of the cell with Ge on the lowest site found at the interface, less that with it on the lowest found in one side's interior, both in place of Ga. It is negative where the dopant prefers the interface, which reaches from about 5.2 Å under the boundary to 3.7 Å over it. The boundary is the height at which GaAs, below, meets Al. The energies in sites count from that lowest site at the interface. Every cell is neutral and has one dopant, so in an interior too the dopants form a sheet. Its carriers can pass to the other side, 1 to 2 nm away, so that reference isn't a bulk crystal's at a set Fermi level. The shift is the doped cell's barrier for electrons less the clean cell's, from the electrostatic potential at the deep atoms of each side, so that it includes any band bending in the first 1 to 2 nm. The barrier for holes changes by as much the other way. A barrier lies between the Fermi level and a band edge of bulk GaAs, and is negative where the Fermi level is in that band. It wasn't tried in place of As or Al or as an interstitial, where it may lie lower.", "warnings": ["Some of these results are doubtful; see the notes after them."], "dopant_density_in_1e14_per_cm2": 1.56, "segregation_energy_eV": {"from the interior of GaAs": {"r2SCAN": -0.61, "HSE06": -0.7}}, "electron_barrier_shift_eV": {"r2SCAN": -0.43, "HSE06": -0.52}, "lowest_site_at_the_interface": {"relaxed_in": "r2SCAN", "place": "the second atomic layer of GaAs", "sort": "in place of Ga", "height_over_the_boundary_A": -2.2, "neighbours": "4 As at 2.47 to 2.48 Å", "replaces_atom": 74}, "barriers_eV": {"r2SCAN": {"clean": {"for electrons": 0.47, "for holes": 0.49}, "doped": {"for electrons": 0.04, "for holes": 0.92}}, "HSE06": {"clean": {"for electrons": 0.69, "for holes": 0.66}, "doped": {"for electrons": 0.17, "for holes": 1.18}}}, "at_a_lower_density_in_r2SCAN": {"dopant_density_in_1e14_per_cm2": 0.78, "segregation_energy_eV": {"from the interior of GaAs": null}, "electron_barrier_shift_eV": null, "neighbours_at_the_interface": "4 As at 2.46 Å"}, "sites": [{"relaxed_in": "r2SCAN", "place": "the interior of GaAs", "sort": "in place of Ga", "height_over_the_boundary_A": -13.5, "neighbours": "4 As at 2.51 Å", "replaces_atom": 39, "counts_as_the_interface": false, "energy_eV": {"r2SCAN": 0.61, "HSE06": 0.7}, "raises_the_upper_ends_levels_against_the_lowers_by_eV": {"r2SCAN": 0.85}}, {"relaxed_in": "r2SCAN", "place": "the sixth atomic layer of GaAs", "sort": "in place of Ga", "height_over_the_boundary_A": -7.8, "neighbours": "4 As at 2.49 to 2.50 Å", "replaces_atom": 43, "counts_as_the_interface": false, "energy_eV": {"r2SCAN": 0.46}, "raises_the_upper_ends_levels_against_the_lowers_by_eV": {"r2SCAN": 0.84}}, {"relaxed_in": "r2SCAN", "place": "the fourth atomic layer of GaAs", "sort": "in place of Ga", "height_over_the_boundary_A": -5.0, "neighbours": "4 As at 2.47 to 2.48 Å", "replaces_atom": 72, "counts_as_the_interface": true, "energy_eV": {"r2SCAN": 0.27, "HSE06": 0.28}, "electron_barrier_shift_eV": {"r2SCAN": -0.75, "HSE06": -0.91}}, {"relaxed_in": "r2SCAN", "place": "the second atomic layer of GaAs", "sort": "in place of Ga", "height_over_the_boundary_A": -2.2, "neighbours": "4 As at 2.47 to 2.48 Å", "replaces_atom": 74, "counts_as_the_interface": true, "energy_eV": {"r2SCAN": 0.0, "HSE06": 0.0}, "electron_barrier_shift_eV": {"r2SCAN": -0.43, "HSE06": -0.52}}], "change_in_an_electrons_potential_energy": {"about": "In r²SCAN, with the dopant on that lowest site: the median over the other atoms in slices of 4 Å, against the deep atoms of GaAs.", "height_over_the_boundary_A": [-29, -26, -22, -18, -14, -10, -6, -2, 2, 6, 10, 14, 17], "eV": [0.01, 0.0, 0.0, 0.0, 0.0, 0.0, -0.02, 0.05, 0.42, 0.43, 0.43, 0.43, 0.43]}, "why_null": ["For the lower density's energy from GaAs and the lower density's shift: the wider cell rearranged away from the dopant."], "structures": {"about": "Cartesian positions in Å, both relaxed in r²SCAN. The doped one has the lowest site at the interface, and began from PET-MAD's relaxed structure. Atoms count from 1.", "cell": [[8.0141, 0.0, 0.0], [0.0, 8.0141, 0.0], [0.0, 0.0, 59.9355]], "boundary_z": 36.67, "held_atoms": [1, 2, 8, 9, 15, 16, 22, 23, 29, 30, 31, 32, 33, 34, 122, 123, 127, 128, 132, 133, 137, 138, 142, 143, 147, 148, 152, 153, 157, 158], "clean": ["As 3.995 6.069 7.632", "Ga 6.172 2.026 9.239", "As 5.999 4.025 10.653", "Ga 8.002 7.999 12.073", "As 8.002 2.008 13.477", "Ga 2.000 6.017 14.912", "As 1.991 0.006 16.332", "As 3.995 1.874 8.020", "Ga 5.825 6.033 9.238", "As 5.998 0.018 10.654", "Ga 8.002 4.032 12.074", "As 8.002 6.016 13.508", "Ga 1.982 2.010 14.912", "As 1.991 4.013 16.332", "As 8.002 5.881 8.020", "Ga 1.818 2.026 9.239", "As 1.991 4.025 10.653", "Ga 3.995 0.025 12.075", "As 3.995 2.009 13.508", "Ga 5.989 6.017 14.912", "As 5.998 0.006 16.332", "As 8.002 2.061 7.632", "Ga 2.165 6.033 9.238", "As 1.992 0.018 10.654", "Ga 3.995 3.992 12.073", "As 3.995 6.015 13.478", "Ga 6.007 2.010 14.912", "As 5.998 4.013 16.332", "H 3.995 4.561 7.507", "H 3.995 0.508 7.383", "H 3.995 2.656 6.738", "H 8.002 6.661 6.736", "H 8.002 4.514 7.386", "H 8.002 0.553 7.507", "Ga 3.995 4.011 17.752", "As 3.994 6.016 19.169", "Ga 5.999 2.009 20.591", "As 5.998 4.013 22.011", "Ga 8.001 0.006 23.431", "As 8.001 2.009 24.850", "Ga 1.991 6.016 26.270", "As 1.990 0.006 27.690", "Ga 3.994 4.013 29.109", "Ga 3.995 0.008 17.752", "As 3.994 2.010 19.173", "Ga 5.997 6.017 20.591", "As 5.998 0.006 22.011", "Ga 8.001 4.013 23.431", "As 8.001 6.016 24.851", "Ga 1.990 2.009 26.270", "As 1.990 4.013 27.690", "Ga 3.994 0.006 29.109", "Ga 8.002 4.015 17.752", "As 8.001 6.017 19.173", "Ga 1.990 2.009 20.591", "As 1.991 4.013 22.011", "Ga 3.994 0.006 23.431", "As 3.994 2.009 24.851", "Ga 5.997 6.016 26.270", "As 5.997 0.006 27.690", "Ga 8.001 4.013 29.109", "Ga 8.002 0.004 17.751", "As 8.001 2.009 19.169", "Ga 1.992 6.017 20.591", "As 1.991 0.006 22.011", "Ga 3.994 4.013 23.431", "As 3.994 6.016 24.850", "Ga 5.998 2.009 26.270", "As 5.997 4.013 27.690", "Ga 8.001 0.006 29.109", "As 3.994 6.016 30.529", "Ga 5.997 2.009 31.949", "As 5.997 4.013 33.367", "Ga 8.000 0.005 34.785", "As 8.000 2.009 36.229", "Al 8.000 2.008 39.719", "Al 5.996 2.008 41.688", "Al 3.992 2.008 43.613", "Al 3.993 6.015 39.719", "Al 3.992 0.005 41.652", "Al 1.989 0.005 43.620", "Al 1.989 2.009 37.740", "As 3.994 2.009 30.529", "Ga 5.997 6.016 31.949", "As 5.997 0.006 33.367", "Ga 8.000 4.012 34.785", "As 8.000 6.016 36.229", "Al 5.996 0.005 39.626", "Al 5.996 6.015 41.688", "Al 3.992 6.015 43.613", "Al 5.996 4.012 39.626", "Al 3.992 4.012 41.652", "Al 1.989 4.012 43.620", "Al 1.989 6.016 37.740", "As 8.001 6.016 30.529", "Ga 1.990 2.009 31.949", "As 1.990 4.013 33.367", "Ga 3.993 0.005 34.785", "As 3.993 2.009 36.229", "Al 3.993 2.008 39.719", "Al 1.989 2.008 41.688", "Al 7.999 2.008 43.613", "Al 1.989 0.005 39.626", "Al 7.999 0.005 41.652", "Al 5.996 0.005 43.620", "Al 5.997 2.009 37.740", "As 8.001 2.009 30.529", "Ga 1.990 6.016 31.949", "As 1.990 0.006 33.367", "Ga 3.993 4.012 34.785", "As 3.993 6.016 36.229", "Al 1.989 4.012 39.626", "Al 1.989 6.015 41.688", "Al 7.999 6.015 43.613", "Al 8.000 6.015 39.719", "Al 7.999 4.012 41.652", "Al 5.996 4.012 43.620", "Al 5.996 6.016 37.740", "Al 5.996 2.008 45.585", "Al 3.992 2.008 47.532", "Al 1.988 2.008 49.483", "Al 7.998 2.008 51.447", "Al 6.001 2.008 53.435", "Al 3.992 0.005 45.579", "Al 1.988 0.005 47.539", "Al 7.999 0.005 49.479", "Al 5.995 0.004 51.447", "Al 3.997 0.004 53.435", "Al 5.996 6.015 45.585", "Al 3.992 6.015 47.532", "Al 1.988 6.015 49.483", "Al 7.998 6.015 51.447", "Al 6.001 6.015 53.435", "Al 3.992 4.012 45.579", "Al 1.988 4.012 47.539", "Al 7.999 4.012 49.479", "Al 5.995 4.011 51.447", "Al 3.997 4.011 53.435", "Al 1.988 2.008 45.585", "Al 7.999 2.008 47.532", "Al 5.995 2.008 49.483", "Al 3.991 2.008 51.447", "Al 1.994 2.008 53.435", "Al 7.999 0.005 45.579", "Al 5.995 0.005 47.539", "Al 3.991 0.005 49.479", "Al 1.988 0.004 51.447", "Al 8.004 0.004 53.435", "Al 1.988 6.015 45.585", "Al 7.999 6.015 47.532", "Al 5.995 6.015 49.483", "Al 3.991 6.015 51.447", "Al 1.994 6.015 53.435", "Al 7.999 4.012 45.579", "Al 5.995 4.012 47.539", "Al 3.991 4.012 49.479", "Al 1.988 4.011 51.447", "Al 8.004 4.011 53.435"], "doped": ["As 3.995 6.069 7.643", "Ga 6.172 2.026 9.249", "As 5.998 4.025 10.661", "Ga 8.002 7.999 12.078", "As 8.002 2.008 13.480", "Ga 2.000 6.017 14.912", "As 1.991 0.006 16.329", "As 3.995 1.874 8.031", "Ga 5.825 6.033 9.249", "As 5.998 0.018 10.661", "Ga 8.002 4.032 12.080", "As 8.002 6.016 13.511", "Ga 1.982 2.010 14.912", "As 1.991 4.013 16.329", "As 8.002 5.881 8.031", "Ga 1.818 2.026 9.249", "As 1.991 4.025 10.661", "Ga 3.995 0.025 12.080", "As 3.995 2.009 13.511", "Ga 5.989 6.017 14.912", "As 5.997 0.006 16.329", "As 8.002 2.061 7.643", "Ga 2.165 6.033 9.249", "As 1.991 0.018 10.661", "Ga 3.995 3.992 12.078", "As 3.995 6.015 13.480", "Ga 6.007 2.010 14.912", "As 5.998 4.013 16.329", "H 3.995 4.561 7.518", "H 3.995 0.508 7.394", "H 3.995 2.656 6.748", "H 8.002 6.661 6.747", "H 8.002 4.514 7.396", "H 8.002 0.553 7.517", "Ga 3.994 4.011 17.747", "As 3.994 6.017 19.162", "Ga 5.999 2.009 20.581", "As 5.998 4.013 21.998", "Ga 8.001 0.005 23.418", "As 8.000 2.010 24.835", "Ga 1.992 6.015 26.251", "As 1.992 0.005 27.667", "Ga 3.993 4.012 29.099", "Ga 3.994 0.008 17.747", "As 3.994 2.009 19.166", "Ga 5.997 6.017 20.581", "As 5.998 0.006 21.999", "Ga 8.001 4.013 23.417", "As 8.000 6.015 24.836", "Ga 1.992 2.010 26.251", "As 1.995 4.013 27.670", "Ga 3.993 0.005 29.088", "Ga 8.001 4.015 17.746", "As 8.001 6.017 19.165", "Ga 1.989 2.009 20.581", "As 1.990 4.013 21.998", "Ga 3.994 0.006 23.415", "As 3.994 2.009 24.832", "Ga 5.995 6.016 26.251", "As 5.995 0.006 27.668", "Ga 8.001 4.012 29.078", "Ga 8.001 0.004 17.746", "As 8.001 2.009 19.161", "Ga 1.991 6.017 20.581", "As 1.989 0.006 21.999", "Ga 3.994 4.012 23.414", "As 3.994 6.016 24.831", "Ga 5.995 2.010 26.251", "As 5.992 4.013 27.670", "Ga 8.001 0.005 29.081", "As 3.993 6.023 30.515", "Ga 6.008 2.031 31.923", "As 5.993 4.013 33.352", "Ge 8.001 0.006 34.757", "As 8.000 1.997 36.225", "Al 7.999 2.008 39.712", "Al 5.997 2.011 41.686", "Al 3.992 2.009 43.615", "Al 3.992 6.011 39.742", "Al 3.992 0.005 41.657", "Al 1.988 0.005 43.619", "Al 2.009 1.982 37.774", "As 3.993 2.002 30.515", "Ga 6.008 5.994 31.923", "As 5.979 0.006 33.329", "Ga 8.001 4.013 34.764", "As 8.000 6.028 36.225", "Al 5.994 0.005 39.632", "Al 5.997 6.013 41.686", "Al 3.992 6.015 43.615", "Al 5.991 4.012 39.604", "Al 3.992 4.012 41.658", "Al 1.988 4.012 43.616", "Al 2.009 6.042 37.774", "As 8.000 6.015 30.495", "Ga 1.978 2.033 31.923", "As 1.995 4.013 33.354", "Ga 3.992 0.005 34.836", "As 3.993 2.018 36.224", "Al 3.992 2.013 39.742", "Al 1.987 2.011 41.686", "Al 7.999 2.010 43.608", "Al 1.990 0.005 39.631", "Al 7.999 0.005 41.649", "Al 5.996 0.005 43.620", "Al 5.976 1.982 37.775", "As 8.000 2.010 30.495", "Ga 1.978 5.993 31.922", "As 2.008 0.006 33.326", "Ga 3.995 4.012 34.789", "As 3.993 6.006 36.224", "Al 1.994 4.012 39.604", "Al 1.986 6.013 41.686", "Al 7.999 6.014 43.608", "Al 7.999 6.015 39.712", "Al 7.999 4.012 41.630", "Al 5.996 4.012 43.616", "Al 5.976 6.043 37.775", "Al 5.995 2.008 45.588", "Al 3.992 2.009 47.533", "Al 1.988 2.008 49.481", "Al 7.998 2.008 51.447", "Al 6.001 2.008 53.436", "Al 3.992 0.005 45.581", "Al 1.988 0.005 47.540", "Al 7.999 0.005 49.482", "Al 5.995 0.005 51.447", "Al 3.997 0.005 53.436", "Al 5.995 6.016 45.588", "Al 3.992 6.015 47.533", "Al 1.988 6.016 49.481", "Al 7.998 6.015 51.447", "Al 6.001 6.015 53.436", "Al 3.992 4.012 45.580", "Al 1.989 4.012 47.539", "Al 7.999 4.012 49.479", "Al 5.995 4.012 51.447", "Al 3.997 4.012 53.436", "Al 1.988 2.008 45.588", "Al 7.999 2.008 47.532", "Al 5.995 2.008 49.481", "Al 3.991 2.008 51.447", "Al 1.994 2.008 53.436", "Al 7.999 0.005 45.577", "Al 5.996 0.005 47.540", "Al 3.992 0.005 49.481", "Al 1.988 0.005 51.447", "Al 8.004 0.005 53.436", "Al 1.988 6.016 45.588", "Al 7.999 6.016 47.532", "Al 5.995 6.016 49.481", "Al 3.991 6.015 51.447", "Al 1.994 6.015 53.436", "Al 7.999 4.012 45.574", "Al 5.994 4.012 47.539", "Al 3.992 4.012 49.482", "Al 1.988 4.012 51.447", "Al 8.004 4.012 53.436"]}, "notes_on_the_results": {"warnings": ["In r²SCAN the Fermi level of the doped cell lies at or past a band edge of GaAs. Carriers then limit the shift, which depends on the method's gap and the slab's thickness.", "In r²SCAN a site about halfway to the interior of GaAs differs from the like site there by −0.15 eV, so that reference depends on its depth or its neighbours."]}, "run_times": ["r²SCAN relaxation in our DFT code, 14 runs (158 atoms): 230 to 573 s each on 16 vCPUs (AMD EPYC).", "search of the dopant's sites with the learned potential PET-MAD (158 atoms): 203 s on 16 vCPUs (AMD EPYC).", "r²SCAN single point in our DFT code, 16 runs (158 atoms): 53 to 466 s each on 16 vCPUs (AMD EPYC, Intel Xeon).", "HSE06 single point in our DFT code, 4 runs (158 atoms): 283 to 672 s each on 60 vCPUs (Intel Xeon).", "HSE06 single point in our DFT code, 4 runs (158 atoms): 121 to 164 s each on 32 vCPUs (AMD EPYC).", "r²SCAN relaxation in our DFT code, 6 runs (316 atoms): 379 to 620 s each on 32 vCPUs (AMD EPYC).", "r²SCAN single point in our DFT code, 3 runs (316 atoms): 181 to 578 s each on 32 vCPUs (AMD EPYC).", "r²SCAN band edges of a bulk crystal in our DFT code, 2 runs (2 atoms): 5 to 7 s each on 16 vCPUs (AMD EPYC).", "HSE06 band edges of a bulk crystal in our DFT code (2 atoms): 8 s on 16 vCPUs (AMD EPYC)."]}